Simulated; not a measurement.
{"formula": "C6H10N18O2", "space_group": "P-1", "property": "band gap", "method": {"name": "HSE06, without phonons or spin–orbit coupling, but for the values that name the coupling", "program": "dft", "known_error": ""}, "notes": ["Coordinates of k are in the reciprocal axes of the conventional cell."], "structure": {"cell": {"a": 6.33, "b": 7.935, "c": 8.364, "alpha": 65.94, "beta": 66.36, "gamma": 74.83}, "sites": [["C", "2i", 0.0131, 0.0973, 0.4581], ["C", "2i", 0.0695, 0.6014, 0.6625], ["C", "2i", 0.4243, 0.9618, 0.9827], ["H", "2i", 0.0876, 0.3286, 0.8039], ["H", "2i", 0.263, 0.4485, 0.2995], ["H", "2i", 0.3464, 0.4247, 0.7199], ["H", "2i", 0.3924, 0.8526, 0.6213], ["H", "2i", 0.4786, 0.8187, 0.4189], ["O", "2i", 0.3648, 0.672, 0.2406], ["N", "2i", 0.1505, 0.3549, 0.3363], ["N", "2i", 0.1603, 0.7642, 0.5856], ["N", "2i", 0.1822, 0.4366, 0.7187], ["N", "2i", 0.2034, 0.1674, 0.4115], ["N", "2i", 0.2056, 0.7743, 0.0087], ["N", "2i", 0.2095, 0.9222, 0.8611], ["N", "2i", 0.3387, 0.7957, 0.0884], ["N", "2i", 0.3427, 0.0392, 0.8409], ["N", "2i", 0.3903, 0.7671, 0.5587]], "relaxed_in": "r²SCAN+rVV10", "starting_structure": "a measured one from the Crystallography Open Database"}, "values": {"band_gap_eV": 3.98, "gap_type": "indirect", "valence_top_at": "zone-boundary point k = (0.5, 0, 0.5)", "conduction_bottom_at": "zone-boundary point k = (0.5, 0.5, 0.5)", "least_direct_gap_eV": 4.04, "least_direct_gap_at": "zone-boundary point k = (0.5, 0.5, 0.5)", "band_gap_with_spin_orbit_eV": 3.98}, "ground_state": {"method": "r²SCAN+rVV10", "program": "dft", "energy_above_hull_meV_per_atom": 364, "band_gap_eV": 3.06, "magnetic_order": "none"}, "notes_on_the_results": {"notes": ["Spin–orbit coupling doesn't change the gap in r²SCAN on this structure, and so is taken not to change HSE06's."]}, "run_times": {"this_property": ["HSE06 single point with band energies (36 atoms, 3×3×3 k-mesh, bands at 8 k-points): 21 s on 16 vCPUs (AMD EPYC).", "r²SCAN single point, 2 runs (36 atoms): 4 s (36 k-points) and 12 s (120 k-points) on 16 vCPUs (AMD EPYC).", "r²SCAN single point with band energies, 3 runs (36 atoms, 36 k-points): from 10 s (bands at 146 k-points) to 10 s (bands at 15 k-points) on 16 vCPUs (AMD EPYC), summing to 30 s.", "r²SCAN+SOC single point with band energies (36 atoms, 36 k-points, with a search for the band edges over many further k-points): 17 s on 16 vCPUs (AMD EPYC).", "Together these used 22 vCPU-minutes.", "Of these, the runs added for a study of the band edges with spin–orbit coupling (methods run: r²SCAN, r²SCAN+SOC) used 17 vCPU-minutes.", "A calculation may also rest on runs that weren't added for it."]}}